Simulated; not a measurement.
{"formula": "C10H4Cl6N2", "space_group": "C2/c", "property": "Bader charges", "method": {"name": "r²SCAN+rVV10, with Bader's analysis of the density", "program": "our DFT code", "known_error": "In our tests on over 100 crystals, our DFT code's and VASP's mean charges of an element differed by 0.01 e in the median, and by about 0.3 e at most, in perchlorates, where our DFT code's match a calculation with all the electrons."}, "notes": ["Sites are numbered by element in the order of the structure's list, and are given only where an element's atoms differ by 0.05 e or more.", "A Bader charge is not an oxidation state: in a salt it's usually smaller, and in an alloy it also counts how the atoms share the space.", "Our own script averages the atoms' charges, and gives any maximum of the density on a bond between two like atoms of a non-metal or metalloid to those atoms.", "The remaining notes are on the crystal's structure and ground state.", "In a crystal of molecules, the gap in r²SCAN+rVV10 was typically 35 to 45% narrower than by G₀W₀ in our tests."], "values": {"mean_charges_e": {"C": 0.31, "H": 0.12, "N": -1.27, "Cl": -0.17}, "charges_of_unlike_sites_e": {"C1": -0.01, "C2": 1.08, "C3": -0.01, "C4": 0.66, "C5": -0.01, "C6": 0.37}, "mean_basin_volumes_Å3": {"C": 9.3, "H": 5.6, "N": 14.3, "Cl": 27.6}}, "structure": {"cell": {"a": 19.598, "b": 6.562, "c": 10.494, "beta": 111.09}, "sites": [["C", "4e", 0, 0.0465, 0.25], ["C", "4e", 0, 0.8294, 0.25], ["C", "8f", 0.0508, 0.1472, 0.3629], ["C", "8f", 0.0931, 0.1802, 0.9578], ["C", "8f", 0.0979, 0.034, 0.4678], ["C", "8f", 0.1433, 0.3195, 0.0696], ["H", "8f", 0.0523, 0.3125, 0.3655], ["H", "8f", 0.1375, 0.1074, 0.5555], ["N", "8f", 0.0466, 0.2797, 0.8543], ["Cl", "8f", 0.0891, 0.4833, 0.1296], ["Cl", "8f", 0.1962, 0.4715, 0.997], ["Cl", "8f", 0.2034, 0.1832, 0.2119]], "relaxed_in": "r²SCAN+rVV10", "starting_structure": "a measured one from the Crystallography Open Database"}, "ground_state": {"method": "r²SCAN+rVV10", "program": "our DFT code", "energy_above_hull_meV_per_atom": 224, "magnetic_order": "none"}, "notes_on_the_results": {"notes": ["The remaining notes are on the crystal's structure and ground state.", "Another structure of this formula, a measured one (COD 2211775) in space group P2_1/c, made of separate C₅H₂NCl₃ molecules, lies 11 meV per atom below the crystal."]}, "run_times": {"this_property": ["Our DFT code, r²SCAN+rVV10 single point with Bader charges (44 atoms, 72 k-points): 19 s on 16 vCPUs (AMD EPYC)."]}}